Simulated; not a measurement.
{"formula": "CsRb3Cl4", "space_group": "Cmmm", "property": "spin–orbit splittings at the band edges", "method": {"name": "r²SCAN with spin–orbit coupling", "program": "dft", "known_error": "In our tests on 11 semiconductors with no atom heavier than tellurium, r²SCAN's split-off energies were typically 5% under the measured ones (in Carrier and Wei, arXiv:cond-mat/0403409), while its gaps are usually too narrow, and its spin splittings have had only one test against measurement (Sakano et al., arXiv:1205.3005)."}, "notes": ["The bands, and so the gap, were made self-consistent with spin–orbit coupling, with no atom moved.", "The crystal has an inversion, which with time reversal keeps every level twofold, so no band's spins are split.", "The remaining notes are on the crystal's structure and ground state.", "The gap of a halide in r²SCAN+rVV10 is typically 25 to 35% too narrow, by our tests."], "caution": "Some of these results are doubtful; see the notes after them.", "values": {"r²SCAN_gap_without_the_coupling_eV": 5.57, "r²SCAN_gap_with_the_coupling_eV": 5.52, "valence_top_at": "Γ", "conduction_bottom_at": "Γ", "valence_spin_splitting_meV": 0, "valence_spin_splitting_coefficient_α_eV_Å": 0, "conduction_spin_splitting_meV": 0, "conduction_spin_splitting_coefficient_α_eV_Å": 0}, "structure": {"cell": {"a": 9.416, "b": 13.294, "c": 4.691}, "sites": [["Cs", "2a", 0, 0, 0], ["Rb", "2b", 0.5, 0, 0], ["Rb", "4f", 0.25, 0.25, 0.5], ["Cl", "4h", 0.2613, 0, 0.5], ["Cl", "4i", 0, 0.2554, 0]], "relaxed_in": "r²SCAN+rVV10", "starting_structure": "a calculated one from the Alexandria database"}, "ground_state": {"method": "r²SCAN+rVV10", "program": "dft", "energy_above_hull_meV_per_atom": 19, "magnetic_order": "none"}, "notes_on_the_results": {"notes": ["Without the coupling, the valence edge at Γ has three levels within 28 meV. With it, the second pair of levels there lies 28 meV lower than the first, and the third 136 meV lower. The closest fit to one threefold level has a split-off energy of 120 meV. That doesn't count as a value, since without the coupling another level lies only 106 meV beyond them, and may be among those pairs.", "Without the coupling, the conduction edge isn't a threefold level that lies clear of the other bands, so it gets no split-off energy."]}, "run_times": {"this_property": ["r²SCAN single point, 2 runs (8 atoms): 7 s (32 k-points) and 11 s (120 k-points) on 4 vCPUs (Intel Xeon).", "r²SCAN single point with band energies, 2 runs (8 atoms, 32 k-points): 8 s (bands at 17 k-points) and 12 s (bands at 79 k-points) on 4 vCPUs (Intel Xeon).", "r²SCAN+SOC single point with band energies (8 atoms, 32 k-points, with a search for the band edges over many further k-points): 9 s on 16 vCPUs (Intel Xeon).", "Together these used 4.9 vCPU-minutes."]}}